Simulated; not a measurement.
{"formula": "SrPt2Ga5", "space_group": "Immm", "property": "plasma frequency and Fermi velocity", "method": {"name": "r²SCAN", "program": "The DFT code and BoltzTraP2 26.3.1", "known_error": "In our tests on 28 metals, its plasma frequencies missed the measured ones by 13% in the median and were mostly too high, most of all in the magnets Fe and FeSn, at 1.7 and 2.6 times the measured."}, "notes": ["BoltzTraP2 interpolated the bands from 244 irreducible k-points. The sums over the Fermi surface are at 300 K, without spin–orbit coupling. The plasma frequency is Drude's, unscreened. All electrons are taken to have one mean free path λ, which isn't calculated. Correlations that make electrons heavier are left out."], "values": {"plasma_frequency_eV": 5.01, "rms_fermi_velocity_1e5_m_per_s": 8.4, "resistivity_times_mean_free_path_1e-16_ohm_m2": 17.8, "lowest_plasma_frequency_eV": 4.25, "highest_plasma_frequency_eV": 5.61, "resistivity_times_mean_free_path_along_best_axis_1e-16_ohm_m2": 14.5, "resistivity_times_mean_free_path_along_worst_axis_1e-16_ohm_m2": 23.4}, "structure": {"cell": {"a": 4.124, "b": 7.266, "c": 10.103}, "sites": [["Sr", "2a", 0, 0, 0], ["Pt", "4j", 0.5, 0, 0.2625], ["Ga", "2d", 0.5, 0, 0.5], ["Ga", "8l", 0, 0.1933, 0.3513]], "relaxed_in": "r²SCAN", "starting_structure": "a calculated one from the Open Quantum Materials Database"}, "ground_state": {"method": "r²SCAN", "program": "dft", "energy_above_hull_meV_per_atom": 25, "magnetic_order": "none"}, "notes_on_the_results": {"notes": ["The plasma frequency is 5.61 eV along a, 5.07 along c and 4.25 along b, with a root mean square of 5.01. On their own k-mesh, these sums have 0.26 states per eV and atom at the Fermi level.", "The resistivity times λ is 14.5 × 10⁻¹⁶ Ω m² along a, 17.6 along c and 23.4 along b, with a harmonic mean of 17.8."]}, "run_times": {"this_property": ["r²SCAN single point with band energies (8 atoms, 288 k-points, bands at 98 k-points): 18 s on 4 vCPUs (AMD EPYC).", "r²SCAN single point with band energies, 2 runs (8 atoms, 288 k-points): 11 s (bands at 244 k-points) and 11 s (bands at 320 k-points) on 16 vCPUs (AMD EPYC).", "BoltzTraP2, band interpolation and Boltzmann transport, 2 runs (8 atoms): 10 s (4 bands, 98 irreducible k-points) and 10 s (5 bands, 244 irreducible k-points) on 4 vCPUs (Intel Xeon).", "Together these used 8.4 vCPU-minutes."]}}